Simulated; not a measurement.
{"formula": "LiTlSrO3", "space_group": "P2_1/m", "property": "refractive index and optical absorption", "method": {"name": "r²SCAN by independent particles, moved to HSE06's gap, without excitons, local fields, phonons or spin–orbit coupling", "program": "dft", "known_error": "In our tests on 54 crystals with direct gaps over 1.2 eV, it missed the refractive index measured below the gap by 3% on average, while Abbe numbers were about a quarter too high, and absorption near the edge was often only half the measured."}, "notes": ["If p, d or f levels of Tl form a band edge, spin–orbit coupling mixes them, which can brighten a weak or forbidden transition, though not one that parity forbids, and can shrink the spread between polarisations.", "The onsets share the error of HSE06's gap. In our tests on 150 semiconductors to which it gave 1 to 4 eV, HSE06 missed the measured gap by 0.3 eV on average, and was up to about 1 eV too narrow in ionic ones.", "The remaining notes are on the crystal's structure and ground state.", "The gap in r²SCAN is typically 20 to 30% too narrow, by our tests."], "structure": {"cell": {"a": 7.041, "b": 3.422, "c": 7.119, "beta": 103.68}, "sites": [["Li", "2e", 0.0888, 0.25, 0.0923], ["Tl", "2e", 0.6673, 0.25, 0.6725], ["Sr", "2e", 0.1854, 0.25, 0.727], ["O", "2e", 0.1096, 0.25, 0.3605], ["O", "2e", 0.5655, 0.25, 0.3445], ["O", "2e", 0.8162, 0.25, 0.9829]], "relaxed_in": "r²SCAN", "starting_structure": "a calculated one from the Alexandria database"}, "values": {"refractive_index_at_long_wavelengths": 2.06, "electronic_permittivity": 4.23, "refractive_index_at_589_nm": 2.15, "refractive_index_at_589_nm_by_polarisation": {"at 28° from a": 2.1, "along b": 2.14, "at 42° from c": 2.22}, "birefringence_at_long_wavelengths": 0.103, "birefringence_at_589_nm": 0.123, "abbe_number": null, "onset_of_direct_absorption_at_1_per_μm_eV": 2.82, "onset_above_band_gap_eV": 0.33, "onset_of_direct_absorption_at_10_per_μm_eV": 3.58, "direct_absorption_at_589_nm_per_μm": 0, "efficiency_of_an_ideal_solar_cell_0.5_μm_thick_by_direct_absorption_percent": 6.0}, "ground_state": {"method": "r²SCAN", "program": "dft", "energy_above_hull_meV_per_atom": 27, "magnetic_order": "none"}, "notes_on_the_results": {"notes": ["Every transition is moved up by 0.81 eV, which makes the least direct gap 2.70 eV, as in HSE06. The band gap in HSE06 is 2.48 eV, and without phonons nothing is absorbed between the two.", "The transition across r²SCAN's least direct gap, at Γ, is forbidden or nearly so: its Kane energy 2|p|²/m is under 0.01 eV. The first transition at that point whose mean Kane energy is 1 eV or more lies 0.28 eV higher.", "Some polarisation reaches 1 per μm at 2.78 eV, and at 2.96 eV all of them do, a spread of 0.18 eV. The first polarisation lies at 4° from c and the last at 3° from a, 84° apart.", "Up to 10 eV, the mean ε₂, smoothed by 0.1 eV, has peaks of 3.2 at 5.0 eV, 4.7 at 7.4 eV and 3.9 at 8.0 eV.", "The mean index rises by 0.0976 from 656 to 486 nm, for an Abbe number of 11.8, which doesn't count, since the crystal absorbs at or near those wavelengths.", "Sunlight (AM1.5G) offers 6.4 mA/cm² above the band gap of 2.48 eV, of which a film 500 nm thick on a mirror, with no reflection at its front, absorbs 3.0 by direct transitions. With only the radiative loss of a perfect absorber with that gap, a film's efficiency would be 6.0%."]}, "run_times": {"this_property": ["HSE06 single point with band energies (12 atoms, 70 k-points, bands at 6 k-points): 20 s on 16 vCPUs (Intel Xeon).", "r²SCAN single point with independent-particle optics (12 atoms, 100 k-points, 50-point k-mesh for the optics, 91 bands, k·p interpolation between the k-points): 72 s on 4 vCPUs (Intel Xeon).", "r²SCAN single point with independent-particle optics (12 atoms, 100 k-points, 1 k-point for the optics, 28 empty bands): 24 s on 4 vCPUs (Intel Xeon).", "Together these used 12 vCPU-minutes."]}}